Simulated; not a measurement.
{"formula": "ZrTe5", "space_group": "Cm", "property": "Pockels effect", "method": {"name": "r²SCAN perturbation theory for χ⁽²⁾, the Raman tensors and the Born charges, and r²SCAN+rVV10 finite displacements for the vibrations at Γ, in a clamped cell at 0 K and at low optical frequency", "program": "The DFT code, with our own scripts for combining those by Veithen, Gonze and Ghosez's formula", "known_error": "In our tests on three crystals whose gaps in r²SCAN are under 1.5 eV, CdSe's r was 0.9 times the measured one, GaAs's 1.4 times, and CuCl's had the wrong sign."}, "notes": ["r is in Voigt's notation, with x along a, y along b and z normal to both. Symmetry gives the entries that aren't listed, and all change sign in the inverted crystal.", "Each largest value is over all polarisations of the light and directions of the field. The field's sense, which isn't given, is the one that makes r positive, and its parts' signs follow that.", "A field E changes the refractive index n by −n³rE/2.", "The electrons' and the ions' parts are given for the six largest entries only.", "If spin–orbit coupling, which this response leaves out, makes the real gap narrower than r²SCAN's is without it, the electrons' response is probably larger, and if it closes or inverts the gap these values don't hold.", "The remaining notes are on the crystal's structure and ground state.", "With spin–orbit coupling a gap in r²SCAN+rVV10 is usually too narrow, so it needn't be nearer the real one than the gap without."], "caution": "The crystal's structure or ground state is in some doubt; see the notes after the results.", "structure": {"cell": {"a": 13.897, "b": 3.998, "c": 8.904, "beta": 127.44}, "sites": [["Zr", "2a", 0, 0, 0], ["Te", "2a", 0.0572, 0, 0.7295], ["Te", "2a", 0.3664, 0, 0.681], ["Te", "2a", 0.5167, 0, 0.2618], ["Te", "2a", 0.6951, 0, 0.191], ["Te", "2a", 0.7523, 0, 0.9094]], "relaxed_in": "r²SCAN+rVV10", "starting_structure": "a calculated one from the Alexandria database"}, "values": {"largest_r_pm_per_V": 18.2, "largest_n3r_pm_per_V": 1459, "largest_n3r_over_the_permittivity_along_the_field_pm_per_V": 43.6, "of_the_largest_r": {"light_polarised": "at θ = 48° from z and φ = 107° from x", "field": "at θ = 84° from z and φ = 93° from x", "electrons_part_pm_per_V": 1.55, "ions_part_pm_per_V": 16.7, "clamped_permittivity_along_the_field": 175.0, "vibrations_that_give_most": [{"frequency_cm-1": 30, "part_pm_per_V": 14.8, "kinetic_energy": "94% on Te"}]}, "of_the_largest_n3r": {"light_polarised": "at θ = 77° from z and φ = 124° from x", "field": "at θ = 83° from z and φ = 109° from x", "refractive_index": 4.958, "r_pm_per_V": 12.0, "electrons_part_pm_per_V": 0.97, "ions_part_pm_per_V": 11.0, "vibrations_that_give_most": [{"frequency_cm-1": 30, "part_pm_per_V": 11.1, "kinetic_energy": "94% on Te"}, {"frequency_cm-1": 113, "part_pm_per_V": -2.21, "kinetic_energy": "100% on Te"}]}, "of_the_largest_n3r_over_the_permittivity": {"light_polarised": "at θ = 88° from z and φ = 0° from x", "field": "at θ = 22° from z and φ = 180° from x", "refractive_index": 5.393, "r_pm_per_V": 3.74, "electrons_part_pm_per_V": 1.21, "ions_part_pm_per_V": 2.53, "clamped_permittivity_along_the_field": 13.5, "vibrations_that_give_most": [{"frequency_cm-1": 80, "part_pm_per_V": 2.79, "kinetic_energy": "92% on Te"}, {"frequency_cm-1": 160, "part_pm_per_V": -0.72, "kinetic_energy": "100% on Te"}]}, "r_pm_per_V": {"r42": 17.2, "r11": -7.63, "r51": -6.69, "r62": -5.68, "r21": -4.94, "r53": -2.23, "r33": 1.48, "r13": 0.96, "r23": 0.95, "r31": 0.07}, "electrons_parts_pm_per_V": {"r42": 1.49, "r11": -4.61, "r51": -1.69, "r62": -0.05, "r21": -0.02, "r53": -0.95}, "ions_parts_pm_per_V": {"r42": 15.7, "r11": -3.03, "r51": -5.0, "r62": -5.63, "r21": -4.92, "r53": -1.28}, "refractive_indices_for_light_polarised": {"at θ = 1° from z and φ = 180° from x": 2.783, "along b": 5.279, "at θ = 89° from z and φ = 0° from x": 5.394}}, "ground_state": {"method": "r²SCAN+rVV10", "program": "dft", "energy_above_hull_meV_per_atom": 41, "magnetic_order": "none"}, "notes_on_the_results": {"notes": ["The electrons' response keeps r²SCAN's own gap, which is about 0.5 eV on its k-mesh, though a mesh can miss the band edges. The cell is clamped, as above its acoustic resonances, so the part that a piezoelectric strain adds is left out.", "An assumed error of 0.06 eV/Å² in the force constants could change the largest r by about 2.23 pm/V.", "An assumed error of 0.06 eV/Å² in the force constants could change the r in the largest n³r by about 1.77 pm/V.", "The remaining notes are on the crystal's structure and ground state.", "The crystal lies 41 meV per atom above another structure of this formula, one from the Materials Project in space group Cmcm.", "In r²SCAN+rVV10, a gap as narrow as this crystal's is often half the real one, or less."]}, "run_times": {"this_property": ["r²SCAN DFPT Raman tensors and χ⁽²⁾ with their ground state (6 atoms, 108 k-points, 864-point k-mesh for the density and further k-points of its own for the field's response): 19 min on 16 vCPUs (AMD EPYC).", "r²SCAN+rVV10 finite-difference Γ-point phonons with their ground state, 2 runs (6 atoms): 1.7 min (225 k-points) and 6.0 min (800 k-points) on 16 vCPUs (AMD EPYC).", "r²SCAN DFPT permittivity and Born charges with their ground state (6 atoms, 225 k-points, 450-point k-mesh for the density and further k-points of its own for the field's response): 77 s on 16 vCPUs (AMD EPYC).", "Together these used 7.4 vCPU-hours."]}}